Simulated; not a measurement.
{"formula": "HfNb2Ga", "space_group": "Cmcm", "property": "orbital make-up of the electronic states", "method": {"name": "r²SCAN, with Löwdin's projections of the states", "program": "our DFT code", "known_error": "In our tests on 61 crystals, our DFT code and VASP agreed within 0.05 eV on a centre and 1 point on a share nine times in ten, but another choice of orbitals often changes a share by 10 to 60% of itself, and typically moves a centre by 0.1 eV, or by 0.3 for an early metal's d and 0.7 for a metal's p."}, "notes": ["Our DFT code projects the states on free atoms' orbitals, made orthogonal by Löwdin's method, and our own script averages over energy, so counts and shares are approximate.", "A shell's centre is the mean energy of the middle 80% of its filled states, over all its element's atoms, and its marks are the means around their 10% and 90% points. Its count includes its share of the bonds, so a formally empty shell has one too.", "Energies are from the Fermi level, and states are counted down to −17 eV. A shell may have gaps between its marks, so its centre is a mean and needn't be a level. Weight in a distant band can pull a mark far out, and the centre too.", "Densities of states are of both spins, and are converged to about 5%, except beside narrow peaks and in dips. Those at the Fermi level are averaged over about 0.1 eV, so beside a steep edge they take in its tail.", "The rest of the states lies in shells that aren't named, such as most elements' outer s, or in no orbital, as between the atoms. Most metals' empty p shells aren't projected on, so their neighbours' counts and shares take in part of that weight.", "These states are calculated without spin–orbit coupling, which would split Hf 5d."], "caution": "The crystal's structure or ground state is in some doubt; see the notes after the results.", "values": {"filled_shells": {"Hf 5d": {"electrons_per_atom": 2.9, "centre_eV": -1.75, "lower_mark_eV": -5.3, "upper_mark_eV": -0.3}, "Nb 4d": {"electrons_per_atom": 4.2, "centre_eV": -1.81, "lower_mark_eV": -3.6, "upper_mark_eV": -0.5}, "Ga 4s": {"electrons_per_atom": 1.1, "centre_eV": -6.78, "lower_mark_eV": -8.2, "upper_mark_eV": -3.1}, "Ga 4p": {"electrons_per_atom": 2.4, "centre_eV": -2.39, "lower_mark_eV": -4.9, "upper_mark_eV": -0.7}}, "states_at_the_fermi_level_per_eV_per_atom": 0.8, "mean_states_per_eV_per_atom_in_ranges_from_the_fermi_level": {"−1.5 to 0 eV": 1.06, "−0.3 to 0 eV": 0.85, "0 to 0.3 eV": 0.73, "0 to 1.5 eV": 0.55}, "shares_at_the_fermi_level_percent": {"Nb 4d": 51, "Hf 5d": 30, "Ga 4p": 9, "Ga 4s": 1, "the rest": 9}, "states_at_the_fermi_level_per_eV_per_atom_of_its_element": {"Hf 5d": 0.95, "Nb 4d": 0.82, "Ga 4s": 0.03, "Ga 4p": 0.3}}, "structure": {"cell": {"a": 3.483, "b": 20.004, "c": 4.216}, "sites": [["Hf", "4c", 0, 0.1958, 0.25], ["Nb", "4c", 0, 0.5659, 0.25], ["Nb", "4c", 0, 0.9433, 0.25], ["Ga", "4c", 0, 0.3357, 0.25]], "relaxed_in": "r²SCAN", "starting_structure": "a calculated one from the Alexandria database"}, "ground_state": {"method": "r²SCAN", "program": "our DFT code", "energy_above_hull_meV_per_atom": 41, "magnetic_order": "none"}, "notes_on_the_results": {"notes": ["Within 1.5 eV of the Fermi level the density of states, per eV and atom and averaged over about 0.1 eV, is highest (1.45) at −1.45 eV. It stays above half of that from −2.23 to −0.38 eV, which reaches beyond those 1.5 eV. Within 1.5 eV of the Fermi level it is lowest (0.36) at +1.00 eV.", "The remaining notes are on the crystal's structure and ground state.", "The crystal's relaxation moved far from the starting structure."]}, "run_times": {"this_property": ["Our DFT code, r²SCAN single point with density of states (8 atoms, 900 k-points, 5,776-point k-mesh for the density of states): 60 s on 16 vCPUs (AMD EPYC)."]}}